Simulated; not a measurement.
{"formula": "HfCoRu2B", "space_group": "P4/mmm", "property": "Bader charges", "method": {"name": "r²SCAN, with Bader's analysis of the density", "program": "our DFT code", "known_error": "In our tests on over 100 crystals, our DFT code's and VASP's mean charges of an element differed by 0.01 e in the median, and by about 0.3 e at most, in perchlorates, where our DFT code's match a calculation with all the electrons."}, "notes": ["A Bader charge is not an oxidation state: in a salt it's usually smaller, and in an alloy it also counts how the atoms share the space.", "Our own script averages the atoms' charges, and gives any maximum of the density on a bond between two like atoms of a non-metal or metalloid to those atoms.", "Electrons between the atoms, as in an electride, count as an atom's unless the density has a maximum there.", "The values leave out spin–orbit coupling.", "The remaining notes are on the crystal's structure and ground state.", "r²SCAN puts the magnetic metals Cr, Fe and Co too low in energy beside many of their compounds, so one that has been made can seem unstable, most of all where that element is among its competing phases."], "caution": "The crystal's structure or ground state is in some doubt; see the notes after the results.", "structure": {"cell": {"a": 4.114, "c": 3.846}, "sites": [["Hf", "1a", 0, 0, 0], ["Co", "1c", 0.5, 0.5, 0], ["Ru", "2e", 0, 0.5, 0.5], ["B", "1d", 0.5, 0.5, 0.5]], "relaxed_in": "r²SCAN", "starting_structure": "a calculated one from the Alexandria database"}, "values": {"mean_charges_e": {"Hf": 1.77, "Co": -0.11, "Ru": -0.65, "B": -0.36}, "mean_basin_volumes_Å3": {"Hf": 12.7, "Co": 12.1, "Ru": 16.8, "B": 6.8}}, "ground_state": {"method": "r²SCAN", "program": "our DFT code", "energy_above_hull_meV_per_atom": 55, "magnetic_order": "antiferromagnetic"}, "notes_on_the_results": {"notes": ["The remaining notes are on the crystal's structure and ground state.", "Only some starts reach its moments, and DFT often gives such a metal moments that the real one lacks, so this one's may not be real."]}, "run_times": {"this_property": ["Our DFT code, r²SCAN single point with Bader charges (10 atoms, 648 k-points, spin-polarised): 1.9 min on 4 vCPUs (AMD EPYC)."]}}